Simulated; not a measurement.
{"formula": "SrNiIrAs2", "space_group": "I-4m2", "property": "Mössbauer parameters", "of": {"nucleus": "193Ir"}, "method": {"name": "r²SCAN", "program": "dft", "known_error": "These runs use the DFT code's usual PAW data, as the ground state did."}, "notes": ["The hyperfine field rests on the calculated magnetic order, leaves out its orbital and dipolar parts, which can be as large, and isn't given as a value. It has hardly been tested at this nucleus, and may be several times off.", "Spin–orbit coupling is left out, which can move the gradients at and beside Ir. In our tests it moved some heavy elements' by next to nothing, and Bi's in Bi₂Se₃ by over half.", "The gradients are those of the magnetic state, whose order, uneven filling of the orbitals or slight distortion can give a site a gradient or an asymmetry that the structure's symmetry forbids.", "The gradient at Ir depends on how its open d shell is filled, which spin–orbit coupling, left out here, can change. In our tests on four salts of Fe with nearly degenerate d orbitals, the splittings were mostly 1.6 to 3 times too large.", "The remaining notes are on the crystal's structure and ground state.", "r²SCAN can give a metal moments that are too large, or that the real one lacks, and can choose the wrong order."], "caution": "The crystal's structure or ground state is in some doubt; see the notes after the results.", "values": {"sites": {"Ir": {"isomer_shift_mm_per_s": -0.37, "quadrupole_splitting_mm_per_s": 0.49, "Vzz_1e21_V_per_m2": 3.21, "asymmetry": 0, "Vzz_axis": "along c", "contact_hyperfine_field_T": null}}}, "structure": {"cell": {"a": 4.01, "c": 12.069}, "sites": [["Sr", "2a", 0, 0, 0], ["Ni", "2c", 0, 0.5, 0.25], ["Ir", "2d", 0, 0.5, 0.75], ["As", "4e", 0, 0, 0.3623]], "relaxed_in": "r²SCAN", "starting_structure": "a calculated one from the Alexandria database"}, "ground_state": {"method": "r²SCAN", "program": "dft", "energy_above_hull_meV_per_atom": 67, "magnetic_order": "ferromagnetic", "kind_of_order_is_decided_in_this_method": false}, "notes_on_the_results": {"notes": ["The parameters are for atoms at rest. Velocities are for the γ ray of 73 keV. The splitting has the sign of eQVzz, for the ground level's tabulated quadrupole moment Q of +751 mb (Stone, IAEA, INDC(NDS)-0833, 2021).", "At Ir the calculation gives a contact hyperfine field of +16.9 T, counted as positive along the crystal's net spin moment.", "By Löwdin's projections in the DFT code, Ir's d orbitals hold 8.10 electrons, and dxy + dx²−y² − (dxz + dyz)/2 − dz² is −0.09, with z along the axis of Vzz. These counts move charge from anions to cations, so they compare only between sites with like neighbours, and to about 0.03 electron. A positive imbalance makes Vzz more positive, but uneven p orbitals, which aren't counted, often outweigh it.", "The isomer shift is against Ir metal, from the density at the nucleus by a straight line that is fitted to the measured shifts of 7 sites. So few sites make the known error itself unsure, and five of them are complex ions, which we calculated in salts of our own choice.", "The remaining notes are on the crystal's structure and ground state.", "The magnetic order is undecided, since the lowest states are too close to rank with confidence."]}, "run_times": {"this_property": ["r²SCAN single point with electric field gradients (5 atoms, 4,000 k-points, spin-polarised): 2.1 min on 4 vCPUs (Intel Xeon).", "r²SCAN single point with electric field gradients on a coarser k-mesh as a check (5 atoms, 1,944 k-points, spin-polarised): 1.8 min on 4 vCPUs (Intel Xeon).", "r²SCAN single point (5 atoms, 864 k-points, spin-polarised): 62 s on 4 vCPUs (AMD EPYC).", "Together these used 20 vCPU-minutes."]}}